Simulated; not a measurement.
{"material": "amorphous SiO₂/largely crystalline HfO₂ with an oxide layer of 50% Ag and 50% Sr, at 10.9×10¹⁴ cations/cm²", "family": "thinner and thicker dipole layers between amorphous silica and largely crystalline hafnia", "design": {"dopant": "Ag", "codopant": "Sr", "share": 50, "cations": 12}, "added_cations_1e14_per_cm2": {"Ag": 5.44, "Sr": 5.44}, "method": "Learned potentials made this structure. NEP89 quenched the two films, and PET-MAD relaxed them, and then, with every mass set to 25 u, melted the middle of the stack at 5000 K, held it at 3200 K for 4.5 ps, cooled it to 1400 K in 9 ps and then to 100 K, and relaxed it. r²SCAN at 500 eV (PAW, Γ point, dipole correction) then relaxed it for up to 12 steps, towards 0.12 eV/Å. Atoms tagged 0 stayed where the potentials put them, and those tagged 2 moved as one body. The undoped stacks' and crystalline oxides' values were calculated beforehand in the DFT code, with the same PAW files. A threshold shift is the vacuum step of a blank, which is the same stack with a layer of HfO₂, less this stack's. The blank's layer has as many cations as this one. What HSE06 adds to the blank is taken from a blank with eight. No cell was tested for whether bonds still join the silica to the hafnia.", "check_against_measurements": "At this dose the method failed its check. With La, Al and Y, mean shifts from the blank were 0.37 V off, where predicting no shift gives 0.29, though the three came out in the measured order. From the stack with no layer, which wasn't the check's zero, they were 0.20 V off. The measured values were interpolated or scaled from other doses, and the other elements and quantities are unchecked at this one. No measured shift was compared for Ag. Measured with Sr alone, in other stacks: the most negative of five caps of unknown dose (Kirsch et al., Applied Physics Letters, 2008), whose shifts were 0.25 to 0.6 V in size (Sivasubramani et al., VLSI Symposium 2007).", "limits": "There is no silicon channel, gate metal or fixed charge, and the layer was put at the interface by hand. The potentials have no explicit long-range electrostatics. PET-MAD's energies favour large dipoles more than r²SCAN's do, so it probably exaggerates differences between layers. The slab's free faces can set its gap. The melt's height is fixed by an assumed volume for each oxide, which the added thickness mostly repeats.", "note": "This is one small glass. Its step scatters from glass to glass by 0.6 to 1.2 V, depending on the layer, so only the mean of many is a prediction. A state's shares are as the DFT code divides it among the atoms, and another division would give other shares.", "zero_of_the_shifts": "The blank only adds HfO₂ to HfO₂, which should shift nothing, yet its vacuum step lies 0.41 ± 0.05 V from that of the stack with no layer, for an unknown cause. So the zero of these shifts is unsure by about that much, and those from the blank were mostly more negative than the measured ones.", "threshold_shift_of_all_cells_V": {"mean": -1.502, "standard_error": 0.084, "cells": 121, "mean_from_the_stack_with_no_layer": -1.075}, "r2SCAN": {"vacuum_step_hafnia_less_silica_eV": 0.064, "slab_gap_eV": 2.561, "highest_filled_state_shares": {"Si": 0.0, "O": 0.9, "Hf": 0.04, "Ag": 0.04, "Sr": 0.02}, "lowest_empty_state_shares": {"Si": 0.05, "O": 0.43, "Hf": 0.01, "Ag": 0.39, "Sr": 0.13}, "threshold_shift_V": -1.567, "largest_force_left_eV_per_angstrom": 0.095, "dopants": {"Ag": {"effective_coordination_number": 2.04, "oxygen_bond_angstrom": 2.079, "share_of_its_oxygens_on_Si": 0.62, "share_of_its_oxygens_on_Hf": 0.12}, "Sr": {"effective_coordination_number": 4.13, "oxygen_bond_angstrom": 2.467, "share_of_its_oxygens_on_Si": 0.43, "share_of_its_oxygens_on_Hf": 0.52}}, "Si_O_Si_bridges": 44, "oxygens_on_one_Si": 8, "O_O_bonds": 0}, "structure_from_the_learned_potentials": {"cell_angstrom": [10.5, 10.5, 30.0], "elements": "Si O O Si O O Si O O O O O O O O O O O Si Si O Si O O O O Si Si O O Si O O Si Si O Si O Si Si O O O O Si Si O O O O O O O Si Si O O O Si Si Si O O Si O O O Si O O O Si O O O O Hf O O O O Hf O O O O Hf O O O O O O Hf O Hf O O Hf O O O O Hf Hf Hf Hf Hf O Hf Hf Hf Hf O Hf Hf Hf O Hf O O O O Hf O Hf O O O O O O O O O O Hf O O Hf O Hf O O Ag O O O Ag Sr Ag Ag Ag O O Sr Sr Sr O O O Sr O Ag Sr", "tags": "001001101000110110010000100110111011001001111000011011011100100101110101111211211112112222121222212212221121211121221122111221112212122211222112111111111111111111111", "positions_angstrom": [[9.808, 4.388, 6.064], [6.827, 3.411, 7.858], [9.883, 7.019, 12.135], [0.954, 9.727, 6.511], [6.502, 7.398, 5.515], [5.002, 6.969, 9.975], [3.002, 4.5, 9.257], [2.878, 5.903, 8.42], [8.517, 7.722, 9.856], [0.759, 0.532, 5.525], [5.803, 4.938, 6.067], [9.678, 7.114, 7.519], [5.595, 5.752, 12.396], [8.503, 1.794, 11.764], [9.866, 4.404, 7.678], [3.018, 8.338, 9.26], [2.762, 2.76, 20.72], [4.779, 7.23, 7.352], [6.358, 0.833, 6.499], [9.66, 8.2, 11.05], [8.28, 4.0, 5.669], [10.03, 7.358, 5.956], [0.396, 3.266, 5.571], [7.738, 0.859, 7.398], [6.126, 4.7, 10.111], [0.888, 8.255, 5.83], [6.811, 3.658, 6.261], [9.73, 5.424, 11.932], [2.597, 9.965, 11.28], [4.859, 0.7, 7.215], [10.414, 4.15, 9.189], [2.64, 7.402, 11.78], [6.414, 3.206, 12.536], [3.263, 0.778, 7.65], [5.857, 3.424, 9.158], [3.55, 4.9, 10.763], [3.914, 7.117, 8.695], [10.159, 9.804, 7.533], [6.831, 1.899, 11.65], [6.037, 6.415, 6.71], [4.265, 3.652, 8.676], [5.022, 2.915, 15.326], [6.298, 2.15, 10.081], [1.535, 3.828, 9.216], [5.02, 5.601, 10.888], [0.844, 1.93, 6.376], [7.196, 6.24, 7.869], [6.655, 10.052, 5.518], [10.175, 5.834, 5.389], [0.677, 1.191, 10.87], [10.146, 5.286, 10.326], [2.39, 1.992, 6.939], [0.583, 8.53, 10.353], [2.336, 0.966, 10.746], [7.415, 8.677, 5.912], [8.841, 9.347, 11.802], [9.564, 2.934, 9.787], [3.015, 0.985, 9.242], [9.21, 0.554, 8.045], [8.287, 7.394, 8.287], [9.622, 1.562, 10.607], [6.299, 2.237, 5.654], [8.869, 8.301, 5.268], [2.199, 8.48, 10.713], [10.222, 1.77, 7.576], [8.141, 5.131, 12.17], [6.174, 0.562, 12.164], [6.793, 4.732, 12.931], [7.6, 8.695, 7.555], [8.973, 0.419, 9.621], [2.43, 9.941, 7.179], [6.438, 3.596, 15.713], [6.29, 2.765, 20.718], [9.294, 8.65, 17.475], [6.277, 5.501, 21.064], [6.283, 9.036, 24.721], [6.262, 4.204, 19.191], [2.476, 8.369, 15.815], [2.785, 9.039, 24.723], [9.792, 0.231, 20.986], [9.784, 5.476, 21.022], [9.938, 9.455, 19.14], [9.788, 4.897, 17.117], [4.53, 6.633, 22.718], [9.74, 2.763, 20.76], [6.525, 7.996, 20.289], [4.528, 2.635, 24.295], [9.781, 6.597, 24.68], [1.032, 9.358, 22.909], [2.782, 3.784, 24.732], [6.371, 4.468, 17.091], [6.279, 1.342, 24.665], [0.958, 3.013, 18.934], [2.782, 10.473, 23.189], [1.024, 1.388, 22.71], [6.284, 10.474, 23.192], [4.528, 1.383, 22.709], [1.055, 5.568, 19.156], [9.783, 10.477, 23.195], [9.783, 9.041, 24.727], [4.542, 2.998, 18.901], [4.533, 9.356, 22.904], [8.032, 1.386, 22.713], [4.533, 7.889, 24.299], [0.96, 1.691, 20.541], [8.057, 1.613, 20.509], [1.029, 2.635, 24.3], [2.771, 4.284, 19.235], [6.276, 3.784, 24.722], [1.036, 6.884, 20.63], [8.046, 6.725, 20.688], [9.793, 4.237, 19.085], [8.034, 7.89, 24.3], [4.362, 8.314, 19.091], [6.28, 5.224, 23.198], [2.78, 5.225, 23.205], [4.529, 6.864, 20.585], [1.093, 0.259, 19.019], [1.032, 7.892, 24.304], [9.78, 1.345, 24.67], [4.553, 5.53, 19.137], [2.783, 0.259, 21.09], [4.352, 0.353, 18.969], [9.782, 5.227, 23.206], [8.035, 6.636, 22.717], [2.747, 9.469, 19.56], [9.645, 7.993, 20.494], [6.192, 0.235, 20.965], [8.032, 4.11, 22.912], [8.036, 9.358, 22.907], [2.792, 5.548, 21.041], [2.782, 6.596, 24.676], [7.633, 2.522, 15.7], [2.778, 1.342, 24.66], [1.031, 4.111, 22.917], [6.285, 6.594, 24.67], [6.057, 9.593, 19.139], [2.756, 8.045, 20.999], [4.527, 4.107, 22.907], [8.03, 2.638, 24.299], [9.779, 3.786, 24.732], [4.522, 1.694, 20.569], [8.052, 3.014, 18.924], [1.028, 6.638, 22.722], [1.68, 3.506, 12.422], [10.194, 0.888, 15.233], [7.949, 5.627, 19.05], [3.033, 2.071, 11.665], [2.563, 7.935, 13.78], [7.876, 6.58, 16.899], [1.143, 9.96, 15.559], [9.591, 10.365, 13.513], [4.171, 2.258, 13.473], [0.008, 4.577, 13.05], [6.311, 9.188, 17.181], [1.369, 6.44, 16.949], [8.091, 0.241, 16.455], [9.813, 3.31, 15.192], [2.643, 4.364, 17.266], [1.206, 8.22, 18.985], [8.017, 0.109, 19.01], [3.447, 2.174, 16.898], [6.909, 4.813, 14.556], [4.418, 8.789, 16.393], [6.585, 9.27, 10.825]]}, "structure_after_r2SCAN": {"cell_angstrom": [10.5, 10.5, 30.0], "elements": "Si O O Si O O Si O O O O O O O O O O O Si Si O Si O O O O Si Si O O Si O O Si Si O Si O Si Si O O O O Si Si O O O O O O O Si Si O O O Si Si Si O O Si O O O Si O O O Si O O O O Hf O O O O Hf O O O O Hf O O O O O O Hf O Hf O O Hf O O O O Hf Hf Hf Hf Hf O Hf Hf Hf Hf O Hf Hf Hf O Hf O O O O Hf O Hf O O O O O O O O O O Hf O O Hf O Hf O O Ag O O O Ag Sr Ag Ag Ag O O Sr Sr Sr O O O Sr O Ag Sr", "tags": "001001101000110110010000100110111011001001111000011011011100100101110101111211211112112222121222212212221121211121221122111221112212122211222112111111111111111111111", "positions_angstrom": [[9.808, 4.388, 6.064], [6.827, 3.411, 7.858], [9.922, 7.007, 12.116], [0.954, 9.727, 6.511], [6.502, 7.398, 5.515], [4.989, 6.965, 9.963], [2.999, 4.495, 9.248], [2.878, 5.903, 8.42], [8.5, 7.676, 9.864], [0.759, 0.532, 5.525], [5.803, 4.938, 6.067], [9.678, 7.114, 7.519], [5.646, 5.795, 12.32], [8.484, 1.767, 11.735], [9.866, 4.404, 7.678], [3.004, 8.351, 9.194], [2.42, 2.715, 20.307], [4.779, 7.23, 7.352], [6.358, 0.833, 6.499], [9.654, 8.173, 11.021], [8.28, 4.0, 5.669], [10.03, 7.358, 5.956], [0.396, 3.266, 5.571], [7.738, 0.859, 7.398], [6.125, 4.699, 10.071], [0.888, 8.255, 5.83], [6.811, 3.658, 6.261], [9.766, 5.411, 11.896], [2.571, 9.94, 11.243], [4.859, 0.7, 7.215], [10.428, 4.145, 9.18], [2.638, 7.342, 11.619], [6.4, 3.202, 12.408], [3.263, 0.778, 7.65], [5.851, 3.407, 9.146], [3.554, 4.873, 10.757], [3.914, 7.117, 8.695], [10.159, 9.804, 7.533], [6.821, 1.851, 11.588], [6.037, 6.415, 6.71], [4.265, 3.652, 8.676], [5.066, 2.704, 15.138], [6.281, 2.118, 10.034], [1.543, 3.811, 9.184], [5.015, 5.586, 10.85], [0.844, 1.93, 6.376], [7.196, 6.24, 7.869], [6.655, 10.052, 5.518], [10.175, 5.834, 5.389], [0.673, 1.192, 10.888], [10.184, 5.301, 10.292], [2.39, 1.992, 6.939], [0.554, 8.54, 10.299], [2.318, 0.949, 10.727], [7.415, 8.677, 5.912], [8.804, 9.285, 11.793], [9.581, 2.942, 9.8], [2.987, 0.977, 9.226], [9.21, 0.554, 8.045], [8.287, 7.394, 8.287], [9.622, 1.557, 10.6], [6.299, 2.237, 5.654], [8.869, 8.301, 5.268], [2.172, 8.479, 10.631], [10.222, 1.77, 7.576], [8.17, 5.138, 12.097], [6.163, 0.527, 12.136], [6.813, 4.708, 12.829], [7.6, 8.695, 7.555], [9.01, 0.411, 9.615], [2.43, 9.941, 7.179], [6.422, 3.515, 15.529], [5.954, 2.724, 20.389], [9.046, 8.631, 17.064], [5.933, 5.484, 20.673], [5.946, 9.006, 24.327], [5.942, 4.178, 18.898], [2.296, 8.202, 15.611], [2.447, 9.009, 24.328], [9.469, 0.192, 20.588], [9.454, 5.446, 20.639], [9.643, 9.421, 18.753], [9.473, 4.936, 16.843], [4.192, 6.603, 22.324], [9.41, 2.729, 20.43], [6.216, 7.975, 19.894], [4.19, 2.605, 23.9], [9.444, 6.567, 24.285], [0.694, 9.328, 22.515], [2.444, 3.754, 24.338], [6.141, 4.414, 16.837], [5.942, 1.312, 24.271], [0.57, 2.967, 18.559], [2.444, 10.443, 22.795], [0.686, 1.358, 22.315], [5.946, 10.444, 22.798], [4.19, 1.353, 22.315], [0.755, 5.517, 18.796], [9.445, 10.447, 22.801], [9.446, 9.011, 24.333], [4.236, 2.967, 18.548], [4.195, 9.326, 22.509], [7.694, 1.356, 22.319], [4.196, 7.859, 23.905], [0.621, 1.646, 20.153], [7.732, 1.573, 20.142], [0.692, 2.605, 23.905], [2.432, 4.216, 18.84], [5.939, 3.754, 24.328], [0.73, 6.85, 20.248], [7.721, 6.73, 20.314], [9.441, 4.228, 18.803], [7.697, 7.86, 23.906], [4.064, 8.283, 18.708], [5.942, 5.194, 22.804], [2.443, 5.195, 22.811], [4.196, 6.818, 20.186], [0.78, 0.216, 18.626], [0.695, 7.862, 23.91], [9.442, 1.315, 24.276], [4.194, 5.494, 18.733], [2.471, 0.218, 20.685], [4.046, 0.321, 18.538], [9.444, 5.197, 22.812], [7.697, 6.606, 22.323], [2.438, 9.426, 19.158], [9.331, 7.95, 20.091], [5.857, 0.191, 20.554], [7.695, 4.08, 22.518], [7.698, 9.328, 22.513], [2.47, 5.503, 20.651], [2.444, 6.566, 24.281], [7.687, 2.537, 15.494], [2.44, 1.312, 24.266], [0.693, 4.081, 22.523], [5.947, 6.564, 24.276], [5.754, 9.556, 18.742], [2.439, 8.011, 20.6], [4.19, 4.077, 22.513], [7.692, 2.608, 23.905], [9.442, 3.756, 24.337], [4.197, 1.642, 20.185], [7.722, 2.989, 18.612], [0.69, 6.608, 22.327], [1.785, 3.535, 12.459], [10.202, 0.84, 15.131], [7.627, 5.608, 18.706], [3.058, 2.067, 11.58], [2.485, 7.816, 13.61], [7.592, 6.569, 16.545], [1.088, 9.861, 15.423], [9.666, 10.307, 13.419], [4.17, 2.182, 13.347], [0.04, 4.543, 12.991], [6.131, 9.111, 16.8], [1.01, 6.399, 16.619], [7.897, 0.185, 16.11], [9.962, 3.241, 15.219], [2.251, 4.202, 16.848], [0.899, 8.173, 18.597], [7.716, 0.072, 18.623], [3.276, 2.059, 16.556], [6.839, 4.793, 14.433], [4.25, 8.716, 16.016], [6.462, 8.927, 11.304]]}, "run_times": ["melt and quench of 2 cells with the learned potential PET-MAD, 64 runs (165 atoms): 2,866 to 7,043 s each on 4 vCPUs (AMD EPYC, Intel Xeon).", "r²SCAN relaxation, 124 runs (165 atoms): 115 to 1,288 s each on 16 vCPUs (AMD EPYC, Intel Xeon).", "HSE06 single point, 4 runs (165 atoms): 513 to 999 s each on 16 vCPUs (AMD EPYC, Intel Xeon)."]}